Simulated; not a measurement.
{"formula": "Ti3Fe2Sn3", "space_group": "P-62m", "property": "magnetic ground state among collinear orders", "method": {"name": "r²SCAN", "program": "dft", "known_error": "On metals of V to Ni other than oxides and halides in our tests, it told rightly whether a magnet has a net moment or is an antiferromagnet in 82 of 96, made strong magnets' net moments 14% too large on average, and gave moments to 13 of 22 that have no magnetic order. Its competing phases and elements may have used any of our builds. Put on one zero, their energies agreed within 0.13 meV per atom in nine of ten, but about one magnetic run in fifty ended in another state."}, "notes": ["The moments are spins alone, and a site's is that within a sphere whose radius is about 0.4 of its atom's shortest bond.", "The values with spin–orbit coupling rest on a further run, with no atom moved and the spins started along c. All the others leave it out.", "r²SCAN puts the magnetic metals Cr, Fe and Co too low in energy beside many of their compounds, so one that has been made can seem unstable, most of all where that element is among its competing phases.", "Plain r²SCAN's moments in the antiferromagnetic metals that we tested were about right where the measured ones are large, but 1 to 2 μB too high where those are about 2 μB or less. Plain r²SCAN also gives moments, small or large, to many metals that have no magnetic order."], "caution": "Some of these results are doubtful; see the notes after them.", "structure": {"cell": {"a": 7.111, "c": 3.138}, "sites": [["Ti", "3f", 0.4027, 0, 0], ["Fe", "2d", "1/3", "2/3", 0.5], ["Sn", "3g", 0.7432, 0, 0.5]], "relaxed_in": "r²SCAN", "starting_structure": "a calculated one from the Alexandria database"}, "values": {"magnetic_order": "antiferromagnetic", "kind_of_order_is_decided_in_this_method": true, "net_moment_μB_per_formula_unit": 0.0, "site_moments_μB": {"Fe": [2.16, -2.16]}, "with_spin_orbit": {"sizes_of_spin_moments_μB": {"Fe": 2.15}}, "without_it_on_the_same_k_points": {"sizes_of_spin_moments_μB": {"Fe": 2.16}}, "list_of_orders": [{"order": "the ground state's order (spins opposed in none of the Fe–Fe pairs at 3.16 Å and all at 4.10 Å)", "energy_meV_per_magnetic_atom": -126}, {"order": "spins opposed in none of the Fe–Fe pairs at 3.16 Å and 2/3 at 4.10 Å", "energy_meV_per_magnetic_atom": -79}, {"order": "spins opposed in none of the Fe–Fe pairs at 3.16 Å and 1/3 at 4.10 Å", "energy_meV_per_magnetic_atom": -48}, {"order": "spins opposed in half of the Fe–Fe pairs at 3.16 Å and all at 4.10 Å", "energy_meV_per_magnetic_atom": -48}, {"order": "spins opposed in all of the Fe–Fe pairs at 3.16 Å and none at 4.10 Å", "energy_meV_per_magnetic_atom": -7.3}, {"order": "parallel spins on Fe with Ti opposed", "energy_meV_per_magnetic_atom": 0}]}, "ground_state": {"method": "r²SCAN", "program": "dft", "energy_above_hull_meV_per_atom": 95}, "notes_on_the_results": {"notes": ["By their coarse meshes of k-points, the list's energies can be several meV off.", "Spins are parallel out to 3.14 Å, and opposed in all of the Fe–Fe pairs at 4.11 Å and in all at 5.17 Å. The spins form alternating (100) layers, 2.0 to 4.1 Å apart.", "This is the lowest state found from 17 collinear starts. The list's distances and energies, per Fe, are from rougher runs with fewer k-points, on the structure relaxed from parallel spins. With the two compared states relaxed and with the full k-points, this state lies 125 meV per Fe below the state whose large Fe spins are parallel. The list leaves out further states, from −3.3 up."]}}